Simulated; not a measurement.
{"formula": "KO2", "space_group": "I4/mmm", "property": "relaxed structure and ground state", "method": {"name": "r²SCAN", "program": "VASP 6.6.1", "in_general": "The crystal is relaxed with density functional theory in VASP, a plane-wave PAW code, using r²SCAN, a meta-GGA functional, with spin. DFT starts from a learned potential's guess (PET-MAD or PET-OMat) where that lies near the starting structure, and from the starting structure too where the guess goes far. A few collinear magnetic orders are tried wherever a moment survives, and the relaxation keeps the starting symmetry unless such an order lowers it. All this is at 0 K, for perfectly ordered crystals, without zero-point energy, spin–orbit coupling, a Hubbard U or long-range dispersion forces. VASP gives the energies, forces and stresses, and our own optimiser moves the atoms and the cell, with the stress corrected for the finite cutoff.", "caveats": ["The ground state's runs didn't search the filling of the open d or f shell, so a state of lower energy, perhaps with a gap, may have been missed."]}, "caution": "Some of these results are doubtful; see the notes after them.", "structure": {"cell": {"a": 3.861, "c": 6.624}, "sites": [["K", "2a", 0, 0, 0], ["O", "4e", 0, 0, 0.3992]], "relaxed_in": "r²SCAN", "starting_structure": "a measured one from the Crystallography Open Database", "before_relaxation": {"space_group": "I4/mmm", "cell": {"a": 4.033, "c": 6.699}, "sites": [["K", "2a", 0, 0, 0], ["O", "4e", 0, 0, 0.4045]]}}, "values": {"volume_Å3_per_atom": 16.45, "density_g_per_cm3": 2.39, "formation_energy_eV_per_atom": -0.932, "cohesive_energy_eV_per_atom": 3.09, "band_gap_eV": 0.0, "magnetic_order": "ferromagnetic", "net_spin_moment_μB_per_formula_unit": 1.0, "largest_atomic_spin_moment_μB": 0.34}, "measured": ["Measured at an unlisted temperature: a = 4.033 Å and c = 6.699 Å (Abrahams and Kalnajs, Acta Crystallographica 8, 503, 1955; COD 2310803). The relaxed volume is 9.4% smaller. In the measured cell, the relaxed fractional coordinates put every atom within 0.04 Å of its measured place."], "notes_on_the_results": {"notes": ["Relaxed KO₂: space group I4/mmm, 3 atoms in the primitive cell, 16.45 Å³ per atom, 2.39 g/cm³", "Neighbours: K has 10 O (2 at 2.64 and 8 at 2.81 Å). O has 1 O at 1.34 Å and 5 K (1 at 2.64 and 4 at 2.81 Å). The shortest K–K distance is 3.86 Å.", "Formation energy: −0.932 eV per atom, from bcc K (space group Im-3m) and O₂ molecules.", "Cohesive energy: 3.09 eV per atom, from free atoms. The elements' own are K 0.85, O 2.81.", "Magnetism: undecided, since the lowest states are too close to rank with confidence. One has opposed spins and no net moment, and the results here are for another, which is ferromagnetic, with a net moment of 1.00 μB per formula unit (μ₀M = 0.236 T). The moments within atomic spheres, whose radii are about 0.4 of each atom's shortest bond and so grow with it, are O 0.34 μB.", "This is the lowest state found from six collinear starts. On the structure relaxed from parallel spins, rougher runs with fewer k-points give the states these energies in meV per O, by the share of O–O pairs that are opposed: parallel, 0; half at 3.37 Å and all at 3.86 Å, +14.6; 1/4 at 3.37 Å and half at 3.86 Å, +16.2; half at 3.37 Å and half at 3.86 Å, +26. With each relaxed and with the full k-points, the best other state lies 2.0 meV per O higher. The list leaves out further states, from +58 up.", "Band gap (r²SCAN): none, so it is a metal. The density of states at the Fermi level, averaged over about 0.1 eV, is 0.71 per eV per atom. Its spin polarisation is 100%, in favour of the minority spin. It is a half-metal: the majority spin has a gap of 5.83 eV, with the Fermi level 1.15 eV above the gap's lower edge. But its O₂ or O₃ groups have unpaired electrons, which r²SCAN spreads into a band. The superoxides of K, Rb and Cs are really insulators (Kováčik et al., 2012, arXiv:1206.1423), and this crystal may well be one too."]}, "run_times": {"this_calculation": ["VASP, r²SCAN single point, 8 runs (light settings): from 12 s (3 atoms, 245 k-points) to 3.5 min (12 atoms, 64 k-points, spin-polarised) on 4 vCPUs (AMD EPYC), summing to 9.1 min.", "VASP, r²SCAN single point (6 atoms, 1,152 k-points, spin-polarised): 4.3 min on 16 vCPUs (AMD EPYC).", "The learned potential PET-OMat, finite-difference Hessian to precondition DFT's relaxation, 3 runs: from 9 s (6 atoms) to 13 s (3 atoms) on 4 vCPUs (AMD EPYC), summing to 32 s.", "VASP, r²SCAN relaxation (3 atoms, 432 k-points, spin-polarised, 3 steps): 3.2 min on 4 vCPUs (Intel Xeon).", "VASP, r²SCAN relaxation, 2 runs (spin-polarised): 4.0 min (6 atoms, 192 k-points, 4 steps) and 4.4 min (3 atoms, 2,304 k-points, 3 steps) on 16 vCPUs (Intel Xeon).", "VASP, r²SCAN single point with band energies (3 atoms, 2,304 k-points, bands at 223 k-points, spin-polarised): 3.0 min on 16 vCPUs (Intel Xeon).", "Together these used 5.1 vCPU-hours."]}}